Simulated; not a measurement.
{"formula": "HoCuSi", "space_group": "P6_3/mmc", "property": "surface energy and work function", "of": {"face": "(1 0 -1 2)", "termination": "CuSi, with 2 Ho at 0.43 Å beneath it as cut"}, "method": {"name": "r²SCAN on a slab", "program": "our DFT code", "known_error": "In our r²SCAN tests, work functions were 0.2 eV too low on average and up to 0.7 (37 faces of 16 crystals), and five elements' mean surface energies within 21% of measurement; compounds' are untested."}, "notes": ["The surface stress is rough: in our test on one face of a metal, it went from 0.8 to 1.9 N/m with the mesh and the thickness.", "The cut breaks 14.2 Ho–Cu (3.02 Å), 14.2 Ho–Si (3.02 Å) and 4.7 Cu–Si (2.36 Å) bonds per nm², for the two new faces together.", "The slab is bare and stoichiometric. A learned potential (PET-OMat) chose its cut and starting positions, from which r²SCAN relaxed it. A reconstruction may have been missed, and no other thickness was tried.", "The remaining notes are on the crystal's structure and ground state.", "Ho is calculated as trivalent, with its 4f electrons held in the core, so their moment and levels are left out. Its PAW file is pslibrary's, regenerated with an added f projector that was set by agreement with VASP."], "caution": "Some of these results are doubtful; see the notes after them.", "values": {"surface_energy_J_per_m2": 1.4, "work_function_eV": 3.26, "tensile_surface_stress_averaged_over_directions_N_per_m": 1.5, "outer_atoms_move_out_from_slab_middle_A": {"Si": -0.33, "Cu": -0.79}}, "structure": {"cell": {"a": 4.096, "c": 7.502}, "sites": [["Ho", "2a", 0, 0, 0], ["Cu", "2c", "1/3", "2/3", 0.25], ["Si", "2d", "1/3", "2/3", 0.75]], "relaxed_in": "r²SCAN", "starting_structure": "a measured one from the Crystallography Open Database", "slab": {"atoms": 30, "thickness_A": 12.9, "surface_cell": {"a": 4.1, "b": 10.32, "gamma": 90.0}}}, "ground_state": {"method": "r²SCAN", "program": "our DFT code", "energy_above_hull_meV_per_atom": 0, "magnetic_order_without_4f_moments": "none"}, "notes_on_the_results": {"notes": ["Relaxing forms new Cu–Si bonds of 2.53 Å in place of severed ones.", "It moves Cu atoms by up to 1.0 Å, so the values are of a face that has rearranged, and may no longer end as it was cut.", "The remaining notes are on the crystal's structure and ground state.", "Learned potentials relaxed some other structures of this formula and put them higher, and DFT didn't calculate them, so one may still be lower."]}, "run_times": {"this_property": ["The learned potential PET-OMat, first guess at the structure, which DFT may not use (6 atoms): 9 s on 4 vCPUs (AMD EPYC).", "The learned potential PET-OMat, screening and relaxations of candidate slabs, 3 runs (at most 112 atoms): from 29 s (1 face) to 5.0 min (13 faces) on 16 vCPUs (AMD EPYC), summing to 6.3 min.", "Our DFT code, r²SCAN relaxation in a fixed cell, 5 runs (cell with vacuum): from 19 s (12 atoms, 81 k-points, 6 steps) to 60 s (30 atoms, 36 k-points, 6 steps) on 16 vCPUs (AMD EPYC), summing to 3.1 min.", "Our DFT code, r²SCAN single point, 5 runs: from 24 s (12 atoms, 1,008 k-points) to 64 s (24 atoms, 112 k-points, cell with vacuum) on 16 vCPUs (AMD EPYC), summing to 4.0 min.", "Our DFT code, r²SCAN single point, 4 runs: from 12 s (6 atoms, 1,764 k-points) to 1.8 min (6 atoms, 2,184 k-points) on 4 vCPUs (AMD EPYC), summing to 4.3 min.", "Together these used 3.9 vCPU-hours.", "These runs were for 5 cuts of its faces together."]}}